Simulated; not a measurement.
{"formula": "C14H15N3O4S", "space_group": "P-1", "property": "effective masses", "method": {"name": "r²SCAN+rVV10 without spin–orbit coupling or phonons, as the bare bands' conductivity masses, averaged over each edge's carriers at 300 K", "program": "The DFT code and BoltzTraP2 26.3.1"}, "notes": ["A carrier's mass is the harmonic mean over directions.", "The distance to the next band is the least at one k-point, among the states within 0.1 eV of the edge.", "A density-of-states mass gives the effective density of states at 300 K, and can lie under the conductivity mass where a band isn't parabolic.", "Values are capped at 50 mₑ. A heavier mass is only rough, and the interpolation's noise can make it far too light.", "Coordinates of k are in the reciprocal axes of the conventional cell."], "caution": "The crystal's structure or ground state is in some doubt; see the notes after the results.", "values": {"electron_mass_mₑ": 26, "electron_masses_by_direction_mₑ": {"at 4° from a": 11, "at 18° from c": "over 50", "at 14° from the normal to the ac plane": "over 50"}, "electron_density_of_states_mass_mₑ": 12, "effective_density_of_conduction_states_at_300_K_per_cm3": 9.9e+20, "conduction_bottom_at": "zone-boundary point k = (0.5, 0, 0)", "distance_to_the_next_conduction_band_eV": 0.0, "hole_mass_mₑ": 30, "hole_masses_by_direction_mₑ": {"at 19° from [10−1]": 18, "at 5° from [101]": 27, "at 2° from the normal to the ac plane": "over 50"}, "hole_density_of_states_mass_mₑ": 13, "effective_density_of_valence_states_at_300_K_per_cm3": 1.2e+21, "valence_top_at": "zone-boundary point k = (0.5, 0, 0.5)", "distance_to_the_next_valence_band_eV": 0.06}, "structure": {"cell": {"a": 7.323, "b": 8.962, "c": 11.201, "alpha": 73.97, "beta": 75.17, "gamma": 83.31}, "sites": [["C", "2i", 0.0628, 0.1253, 0.1003], ["C", "2i", 0.115, 0.2507, -0.0036], ["C", "2i", 0.1417, 0.9758, 0.1037], ["C", "2i", 0.2503, 0.1977, 0.4247], ["C", "2i", 0.2534, 0.2281, 0.8912], ["C", "2i", 0.2676, 0.7014, 0.4993], ["C", "2i", 0.2777, 0.9539, 0.9975], ["C", "2i", 0.289, 0.3012, 0.5896], ["C", "2i", 0.319, 0.371, 0.7834], ["C", "2i", 0.3337, 0.0792, 0.8925], ["C", "2i", 0.368, 0.5636, 0.2054], ["C", "2i", 0.3764, 0.119, 0.3287], ["C", "2i", 0.3904, 0.6651, 0.3811], ["C", "2i", 0.4173, 0.3354, 0.658], ["H", "2i", 0.0465, 0.3638, -0.0023], ["H", "2i", 0.0924, 0.8804, 0.1856], ["H", "2i", 0.1344, 0.6445, 0.525], ["H", "2i", 0.1437, 0.122, 0.4934], ["H", "2i", 0.1451, 0.6323, 0.333], ["H", "2i", 0.1796, 0.304, 0.3786], ["H", "2i", 0.1941, 0.4481, 0.7712], ["H", "2i", 0.2361, 0.8267, 0.4835], ["H", "2i", 0.29, 0.0785, 0.2786], ["H", "2i", 0.3389, 0.838, 0.996], ["H", "2i", 0.3358, 0.6666, 0.5787], ["H", "2i", 0.3871, 0.4959, 0.9021], ["H", "2i", 0.4407, 0.0606, 0.8104], ["H", "2i", 0.4554, 0.0194, 0.3766], ["H", "2i", 0.4768, 0.1992, 0.2583], ["O", "2i", 0.1172, 0.9545, 0.6938], ["O", "2i", 0.1173, 0.3268, 0.6192], ["O", "2i", 0.1703, 0.7204, 0.8033], ["O", "2i", 0.3725, 0.2374, 0.4935], ["N", "2i", 0.0848, 0.8479, 0.7915], ["N", "2i", 0.2891, 0.627, 0.306], ["N", "2i", 0.4443, 0.4534, 0.8242], ["S", "2i", 0.2304, 0.5041, 0.1302]], "relaxed_in": "r²SCAN+rVV10", "starting_structure": "a measured one from the Crystallography Open Database"}, "ground_state": {"method": "r²SCAN+rVV10", "program": "dft", "energy_above_hull_meV_per_atom": 277, "magnetic_order": "none"}, "notes_on_the_results": {"notes": ["Electrons, whose edge lies at the zone-boundary point k = (0.5, 0, 0): 10.9 mₑ at 4° from a, 64 at 18° from c and 150 at 14° from the normal to the ac plane, with a harmonic mean of 26.3. Their density-of-states mass, with all bands and valleys, is 11.6 mₑ. At the edge's own wavevector, the next band lies 0.15 eV higher. Among the states within 0.1 eV of the edge, that vertical distance falls to zero.", "The valence band comes within 0.02 eV of its top at the zone-boundary point k = (0.5, 0, 0) too.", "Holes, whose edge lies at the zone-boundary point k = (0.5, 0, 0.5): 17.7 mₑ at 19° from [10−1], 27.0 at 5° from [101] and 190 at 2° from the normal to the ac plane, with a harmonic mean of 30.4. Their band comes within 0.02 eV of that edge at the zone-boundary point k = (0.5, 0, 0), where the gap counts as direct. Their density-of-states mass, with all bands and valleys, is 13.3 mₑ. At the edge's own wavevector, the next band lies 0.16 eV lower. Among the states within 0.1 eV of the edge, that vertical distance falls to about 0.06 eV.", "The remaining notes are on the crystal's structure and ground state.", "Its volume ends 6% smaller than in the measured structure from which it began. The calculation leaves out thermal and zero-point expansion.", "In our tests on crystals of molecules, so narrow a gap in r²SCAN+rVV10 was typically 25 to 40% narrower than HSE06's, which may itself be too narrow."], "on_the_method": {"known_error": "We have no test on crystals of molecules or on bands as narrow as its electrons' and holes', whose masses depend strongly on the functional, and whose real carriers often hop as small polarons."}}, "run_times": {"this_property": ["r²SCAN+rVV10 single point with band energies, 5 runs (74 atoms, 18 k-points): from 7 s (bands at 1 k-point) to 63 s (bands at 320 k-points) on 16 vCPUs (AMD EPYC), summing to 2.6 min.", "BoltzTraP2, band interpolation and Boltzmann transport (74 atoms, 6 bands, 122 irreducible k-points): 5 s on 4 vCPUs (Intel Xeon).", "Together these used 42 vCPU-minutes."]}}